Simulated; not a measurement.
{"molecule": "SiH3(iPr)", "what": "How isopropylsilane ionises, takes up an electron and breaks into ions, in the gas", "formula": "C3H10Si", "ligands": {"iPr": "isopropyl"}, "about": "Each species is calculated as one molecule in vacuum, in its lowest form found. Molecules are chosen to fill series, and some have never been made.", "series": ["The ions of MH3(iPr), in the gas", "The ions of Si(iPr)X3, in the gas", "The ions of SiH3X, in the gas", "The ions of SiH₄₋ₙ(iPr)ₙ, in the gas", "Ions by the loss of H from MH3(iPr), in the gas", "Ions by the loss of X from Si(iPr)X3, in the gas", "Ions by the loss of H from SiH3X, in the gas", "Ions by the loss of iPr from MH3(iPr), in the gas", "Ions by the loss of iPr from Si(iPr)X3, in the gas", "Ions by the loss of X from SiH3X, in the gas"], "method": {"program": "PySCF 2.15.1, with density fitting. Our own code converges most of its orbitals, by direct minimisation, moves the atoms, and does some of its sums in a faster order.", "structures": "Relaxed in ωB97X-D3(BJ) and def2-TZVP (def2-SVP on C and H past 12 atoms), with core potentials beyond Kr, and with diffuse s and p functions for an anion. Differences of its forces gave the harmonic vibrations. Hirshfeld's charges and spins rest on spherical, spin-restricted Hartree–Fock atoms in their ground configurations, with fractional fillings.", "search": "A neutral's shapes, conformers and spins were searched with the learned potential OrbMol-v2, and then with DFT. Each ion was relaxed in its likely spins, first in def2-SVP, from the neutral's structure, from forms that the potential proposed and, with up to 8 atoms, from stretched and bent ones. It's the lowest form that any start reached, even if its bonds changed. Other isomers weren't searched for, and may lie lower. For SiH2(iPr)⁺, a low form with other bonds that the search had passed over was then tried in ωB97M-V. Whatever its spin, such a further form is given only if, with the shared terms, it's over 0.05 eV below the first in ωB97M-V, and below it in another functional too.", "energies": "Differences of single points on those structures, with all electrons and scalar relativity (X2C), in x2c-TZVPPall with diffuse s, p and d functions (on H, x2c-TZVPall with a diffuse s). Each electronic state is the lowest found in ωB97X-D3(BJ), and the other methods start from it. Open shells are unrestricted, and so is a singlet where that was found to lower it. The main method is ωB97M-V, whose VV10 term is added after convergence, and B2GP-PLYP is a double hybrid. Each species has the spin that is lowest in ωB97M-V, unless all three other functionals put another lower. PBE0, and r²SCAN more so, tend to spread a hole or an extra electron too widely, which makes such ions too stable. An anion counts only if it holds its electron, in ωB97M-V and at its own structure, since the energy of one that doesn't depends on the basis.", "CCSD(T)": "On BHandHLYP's determinant of the same state, in x2c-QZVPPall with diffuse s to f functions (on H, x2c-TZVPPall with diffuse s and p). The empty orbitals are cut to the natural ones with fillings over about 10⁻⁴, and MP2 adds the rest. The valence is correlated, with the outer core of groups 1 to 12 and the filled d shell of groups 13 and 14. It isn't extrapolated to a complete basis.", "shared_terms": "Every method's value includes the same spin–orbit shift, from two-component X2C with Boettger's screening, in a split-valence basis, with 30% exact and 70% non-collinear Slater exchange, whose spin part is scaled where a transition metal's spin would otherwise change. In tests that scaling itself lowered a state by up to 0.14 eV (2% of an ionisation energy), and which states had it isn't recorded. The shift can also miss much of a degenerate level's lowering, which matters most in small radicals of heavy metals. Adiabatic values and thresholds are for 0 K, with the same unscaled zero-point energies. Vertical ones have none. An affinity is positive where the anion lies below the neutral.", "neutrals_whose_search_was_refined_in_PBE0-D3(BJ)_in_dft": ["SiH3(iPr)", "SiH3", "iPr"]}, "checks_against_measurements": ["On 58 measured vertical ionisation energies of main-group molecules (all closed-shell, and mostly halides, hydrides and organics), ωB97M-V is off by a mean of 0.14 eV (1.3%), which passes the limit of 3% that was set beforehand, as do its trends. It had no case like this one, so this counts as unchecked.", "On 34 measured adiabatic ionisation energies of main-group molecules (mostly small hydrides, halides and alkyls, and none of Ga, In, Sn or Zn), ωB97M-V is off by a mean of 0.16 eV (1.6%), which passes the limit of 3% that was set beforehand, as do its trends. It had no case like this one, so this counts as unchecked.", "On 16 measured thresholds of dissociative ionisation (of halomethanes, three hydrides and three carbonyls), ωB97M-V is off by a mean of 0.25 eV (2.1%), which passes the limit of 3% that was set beforehand, as do its trends. It had no case like this one, so this counts as unchecked.", "Vertical affinities and the other thresholds have no check of their own."], "check_of_the_search": "120 of these molecules, of up to 25 atoms, were drawn at random and calculated again from other starts, with twice the search. Of 63 main-group ones, 59 kept their ionisation energies and adiabatic affinity within 0.05 eV (about 0.5% of an ionisation energy), and in 1 a value changed by over 0.2 eV or only one search found the ion. Of 57 with a transition metal, 54 kept their ionisation energies and adiabatic affinity within 0.05 eV (about 0.5% of an ionisation energy), and in none a value changed by over 0.2 eV or only one search found the ion.", "check_in_a_second_code": "Psi4 1.11 repeated ωB97M-V's single points for 56 small molecules drawn at random, from its own first guess and with no search for the electronic state. Of 99 adiabatic ionisation energies and affinities, 88 agree within 0.02 eV (about 0.2% of an ionisation energy, or 1% of an affinity), and 9 differ by over 0.1 eV. In 8 of those Psi4's total energies are the higher, as they would be if it stopped in a higher state. The median difference is 0.3 meV. ", "ionisation": {"vertical_ionisation_energy": {"eV": {"ωB97M-V": 10.32, "PBE0-D3(BJ)": 10.11, "r²SCAN-D4": 9.98, "B2GP-PLYP-D3(BJ)": 10.31, "CCSD(T)": 10.45}, "agreement": "They agree on its sign, and span 0.47 eV (5% of ωB97M-V's).", "of_which_eV": {"spin–orbit": 0.0}}, "adiabatic_ionisation_energy": {"eV": {"ωB97M-V": 9.27, "PBE0-D3(BJ)": 9.11, "r²SCAN-D4": 9.02, "B2GP-PLYP-D3(BJ)": 9.25, "CCSD(T)": 9.4}, "agreement": "They agree on its sign, and span 0.38 eV (4% of ωB97M-V's).", "of_which_eV": {"zero-point": -0.09, "spin–orbit": 0.0}}, "the_ion's_relaxation_from_the_neutral's_structure_in_ωB97M-V_eV": -0.96, "the_orbital_that_is_emptied_in_ωB97M-V": {"percent_on": {"C 2p": 51, "H 1s": 26, "Si 3p": 19}, "rms_radius_Å": 1.8, "without_that_electron_it_is_a": "doublet"}}, "attachment": {"notes": ["At the neutral's structure, SiH3(iPr)⁻ isn't bound in these calculations, so no vertical affinity is given.", "No form of SiH3(iPr)⁻ was found that holds its electron and lies less than 1 eV above SiH3(iPr), in ωB97X-D3(BJ) and without zero-point energy."]}, "breaking": {"a_threshold_is": "The least energy that an electron has to bring, for two parts at rest in their lowest forms. An ion can appear later than that, since no barrier or rate of breaking is calculated, and attachment happens only at the molecule's resonances, which aren't calculated either. A negative threshold means that the step gives out energy. To break a bond into neutrals or an ion pair, an electron usually has to excite the molecule first, which can take several eV more than the energy given. Only the breaks that are listed were calculated, and another, such as one within a ligand or the loss of H2 or HX, may need less.", "breaks": [{"parts": [{"species": "SiH2(iPr)", "name": "dihydrido(isopropyl)silicon", "spins": {"SiH2(iPr)": "doublet", "SiH2(iPr)⁺": "singlet", "SiH2(iPr)⁻": "singlet"}, "in_ωB97M-V_eV": {"adiabatic ionisation energy": 6.81, "adiabatic electron affinity": 1.32}}, {"species": "H", "name": "hydrogen atom", "spins": {"H": "doublet", "H⁺": "singlet", "H⁻": "singlet"}, "in_ωB97M-V_eV": {"adiabatic ionisation energy": 13.45, "adiabatic electron affinity": 0.76}}], "thresholds": [{"bond dissociation energy at 0 K": "SiH3(iPr) → SiH2(iPr) + H", "eV": {"ωB97M-V": 3.96, "PBE0-D3(BJ)": 3.72, "r²SCAN-D4": 3.73, "B2GP-PLYP-D3(BJ)": 3.84, "CCSD(T)": 3.93}, "agreement": "They agree on its sign, and span 0.24 eV (6% of ωB97M-V's).", "of_which_eV": {"zero-point": -0.26, "spin–orbit": 0.0}}, {"dissociative ionisation": "e⁻ + SiH3(iPr) → SiH2(iPr)⁺ + H + 2 e⁻", "eV": {"ωB97M-V": 10.77, "PBE0-D3(BJ)": 10.69, "r²SCAN-D4": 10.77, "B2GP-PLYP-D3(BJ)": 10.78, "CCSD(T)": 10.91}, "agreement": "They agree on its sign, and span 0.22 eV (2% of ωB97M-V's).", "of_which_eV": {"zero-point": -0.24, "spin–orbit": 0.0}, "dissociation_energy_of_SiH3(iPr)⁺_into_these_in_ωB97M-V_eV": 1.5}, {"dissociative ionisation": "e⁻ + SiH3(iPr) → SiH2(iPr) + H⁺ + 2 e⁻", "eV": {"ωB97M-V": 17.41, "PBE0-D3(BJ)": 17.36, "r²SCAN-D4": 17.34, "B2GP-PLYP-D3(BJ)": 17.42, "CCSD(T)": 17.53}, "agreement": "They agree on its sign, and span 0.19 eV (1% of ωB97M-V's).", "of_which_eV": {"zero-point": -0.26, "spin–orbit": 0.0}, "dissociation_energy_of_SiH3(iPr)⁺_into_these_in_ωB97M-V_eV": 8.14}, {"dissociative attachment": "e⁻ + SiH3(iPr) → SiH2(iPr)⁻ + H", "eV": {"ωB97M-V": 2.64, "PBE0-D3(BJ)": 2.58, "r²SCAN-D4": 2.61, "B2GP-PLYP-D3(BJ)": 2.71, "CCSD(T)": 2.65}, "agreement": "They agree on its sign, and span 0.13 eV (5% of ωB97M-V's).", "of_which_eV": {"zero-point": -0.32, "spin–orbit": 0.0}}, {"dissociative attachment": "e⁻ + SiH3(iPr) → SiH2(iPr) + H⁻", "eV": {"ωB97M-V": 3.2, "PBE0-D3(BJ)": 3.14, "r²SCAN-D4": 3.06, "B2GP-PLYP-D3(BJ)": 3.33, "CCSD(T)": 3.21}, "agreement": "They agree on its sign, and span 0.27 eV (8% of ωB97M-V's).", "of_which_eV": {"zero-point": -0.26, "spin–orbit": 0.0}}, {"ion pair": "e⁻ + SiH3(iPr) → SiH2(iPr)⁺ + H⁻ + e⁻", "eV": {"ωB97M-V": 10.01, "PBE0-D3(BJ)": 10.11, "r²SCAN-D4": 10.1, "B2GP-PLYP-D3(BJ)": 10.27, "CCSD(T)": 10.19}, "agreement": "They agree on its sign, and span 0.26 eV (3% of ωB97M-V's).", "of_which_eV": {"zero-point": -0.24, "spin–orbit": 0.0}}]}, {"parts": [{"species": "SiH3", "name": "silyl radical", "spins": {"SiH3": "doublet", "SiH3⁺": "singlet", "SiH3⁻": "singlet"}, "in_ωB97M-V_eV": {"adiabatic ionisation energy": 7.97, "adiabatic electron affinity": 1.45}}, {"species": "iPr", "name": "isopropyl radical", "spins": {"iPr": "doublet", "iPr⁺": "singlet", "iPr⁻": "singlet"}, "in_ωB97M-V_eV": {"adiabatic ionisation energy": 7.24, "adiabatic electron affinity": -0.29}}], "thresholds": [{"bond dissociation energy at 0 K": "SiH3(iPr) → SiH3 + iPr", "eV": {"ωB97M-V": 3.46, "PBE0-D3(BJ)": 3.24, "r²SCAN-D4": 3.05, "B2GP-PLYP-D3(BJ)": 3.36, "CCSD(T)": 3.44}, "agreement": "They agree on its sign, and span 0.41 eV (12% of ωB97M-V's).", "of_which_eV": {"zero-point": -0.25, "spin–orbit": 0.0}}, {"dissociative ionisation": "e⁻ + SiH3(iPr) → SiH3⁺ + iPr + 2 e⁻", "eV": {"ωB97M-V": 11.43, "PBE0-D3(BJ)": 11.46, "r²SCAN-D4": 11.39, "B2GP-PLYP-D3(BJ)": 11.37, "CCSD(T)": 11.53}, "agreement": "They agree on its sign, and span 0.16 eV (1% of ωB97M-V's).", "of_which_eV": {"zero-point": -0.22, "spin–orbit": 0.0}, "dissociation_energy_of_SiH3(iPr)⁺_into_these_in_ωB97M-V_eV": 2.16}, {"dissociative ionisation": "e⁻ + SiH3(iPr) → SiH3 + iPr⁺ + 2 e⁻", "eV": {"ωB97M-V": 10.7, "PBE0-D3(BJ)": 10.61, "r²SCAN-D4": 10.47, "B2GP-PLYP-D3(BJ)": 10.69, "CCSD(T)": 10.85}, "agreement": "They agree on its sign, and span 0.38 eV (4% of ωB97M-V's).", "of_which_eV": {"zero-point": -0.24, "spin–orbit": 0.0}, "dissociation_energy_of_SiH3(iPr)⁺_into_these_in_ωB97M-V_eV": 1.43}, {"dissociative attachment": "e⁻ + SiH3(iPr) → SiH3⁻ + iPr", "eV": {"ωB97M-V": 2.01, "PBE0-D3(BJ)": 1.92, "r²SCAN-D4": 1.78, "B2GP-PLYP-D3(BJ)": 2.11, "CCSD(T)": 2.06}, "agreement": "They agree on its sign, and span 0.33 eV (16% of ωB97M-V's).", "of_which_eV": {"zero-point": -0.3, "spin–orbit": 0.0}}, {"dissociative attachment": "e⁻ + SiH3(iPr) → SiH3 + iPr⁻", "eV": {"ωB97M-V": 3.75, "PBE0-D3(BJ)": 3.64, "r²SCAN-D4": 3.47, "B2GP-PLYP-D3(BJ)": 3.7, "CCSD(T)": 3.66}, "agreement": "They agree on its sign, and span 0.28 eV (7% of ωB97M-V's).", "of_which_eV": {"zero-point": -0.3, "spin–orbit": 0.0}}, {"ion pair": "e⁻ + SiH3(iPr) → SiH3⁻ + iPr⁺ + e⁻", "eV": {"ωB97M-V": 9.25, "PBE0-D3(BJ)": 9.3, "r²SCAN-D4": 9.2, "B2GP-PLYP-D3(BJ)": 9.45, "CCSD(T)": 9.47}, "agreement": "They agree on its sign, and span 0.27 eV (3% of ωB97M-V's).", "of_which_eV": {"zero-point": -0.29, "spin–orbit": 0.0}}]}], "notes": ["In ωB97M-V the lowest dissociative ionisation here is e⁻ + SiH3(iPr) → SiH3 + iPr⁺ + 2 e⁻, at 10.70 eV. It's the lowest in the other methods too.", "In ωB97M-V the lowest dissociative attachment here is e⁻ + SiH3(iPr) → SiH3⁻ + iPr, at 2.01 eV. It's the lowest in the other methods too."]}, "structures": [{"species": "SiH3(iPr)", "spin": "singlet", "in_ωB97X-D3(BJ)": {"parts": [{"part": "Si", "count": 1, "Hirshfeld_charge_e": 0.29}, {"part": "H", "count": 3, "distances_Å": {"Si–H": 1.489}, "Hirshfeld_charge_e": -0.08}, {"part": "iPr", "count": 1, "distances_Å": {"Si–C": 1.878}, "Hirshfeld_charge_e": -0.05}], "angles_degrees": {"C–Si–H": [110, 111], "H–Si–H": [108, 109]}, "zero_point_energy_eV": 3.243, "atoms_Å": "Si 0.000 0.000 0.000; H -0.232 1.382 0.503; H -0.543 -0.961 1.001; H -0.750 -0.175 -1.274; C 2.066 -1.727 -0.818; C 1.833 -0.318 -0.256; C 2.610 -0.093 1.048; H 3.139 -1.915 -0.993; H 1.708 -2.497 -0.113; H 1.538 -1.880 -1.772; H 2.178 0.420 -1.003; H 2.276 -0.793 1.833; H 3.691 -0.254 0.902; H 2.473 0.930 1.436"}}, {"species": "SiH3(iPr)⁺", "spin": "doublet", "⟨S²⟩_in_ωB97M-V": 0.75, "starts_relaxed": {"by the learned potential": 20, "by DFT": 2}, "in_ωB97X-D3(BJ)": {"parts": [{"part": "Si", "count": 1, "Hirshfeld_charge_e": 0.52, "Hirshfeld_spin": 0.24}, {"part": "H", "count": 3, "distances_Å": {"Si–H": 1.472}, "Hirshfeld_charge_e": -0.02, "Hirshfeld_spin": 0.02}, {"part": "iPr", "count": 1, "distances_Å": {"Si–C": 2.145}, "Hirshfeld_charge_e": 0.54, "Hirshfeld_spin": 0.7}], "angles_degrees": {"C–Si–H": [100, 101], "H–Si–H": [116, 117]}, "zero_point_energy_eV": 3.156, "atoms_Å": "Si 0.000 0.000 0.000; H 0.028 1.394 0.473; H -0.338 -1.029 0.998; H -0.504 -0.216 -1.366; C 2.122 -1.778 -0.816; C 2.092 -0.395 -0.259; C 2.674 -0.110 1.084; H 3.175 -1.962 -1.125; H 1.873 -2.546 -0.068; H 1.513 -1.902 -1.722; H 2.159 0.427 -0.999; H 2.423 -0.878 1.832; H 3.778 -0.140 0.953; H 2.439 0.896 1.463"}}], "run_times": ["ωB97X-D3(BJ) relaxations of a neutral species, with its vibrations, and its single points in four functionals and with spin–orbit coupling, and its ions at that structure, its Hartree–Fock orbitals and its dipole in small fields, in PySCF, 5 runs (1 to 14 atoms): 6 to 340 s each on 4 vCPUs (AMD EPYC, Intel Xeon).", "CCSD(T) in a quadruple-zeta basis, in PySCF, 5 runs (13 to 14 atoms): 81 to 422 s each on 8 vCPUs (AMD EPYC).", "search over the ions' shapes, conformers and spins, with the learned potential OrbMol-v2, 4 runs (4 to 14 atoms): 14 to 55 s each on 4 vCPUs (AMD EPYC, Intel Xeon).", "ωB97X-D3(BJ) relaxations of a cation, with its vibrations, and its single points in four functionals and with spin–orbit coupling, in PySCF, 5 runs (1 to 14 atoms): 4 to 357 s each on 4 vCPUs (AMD EPYC, Intel Xeon).", "ωB97X-D3(BJ) relaxations of an anion, in PySCF (14 atoms): 126 s on 4 vCPUs (Intel Xeon).", "search over shapes, conformers and spins, with the learned potential OrbMol-v2 (13 atoms): 21 s on 4 vCPUs (AMD EPYC).", "ωB97X-D3(BJ) relaxations of an anion, with its vibrations, and its single points in four functionals and with spin–orbit coupling, in PySCF, 4 runs (1 to 13 atoms): 4 to 303 s each on 4 vCPUs (AMD EPYC).", "ωB97X-D3(BJ) relaxations of a cation, with a single point in ωB97M-V, in PySCF (13 atoms): 13 s on 4 vCPUs (AMD EPYC).", "CCSD(T) in a quadruple-zeta basis, in PySCF, 9 runs (1 to 10 atoms): 4 to 134 s each on 4 vCPUs (AMD EPYC)."]}